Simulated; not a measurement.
{"formula": "C17H9ClO3", "space_group": "P-1", "property": "orbital make-up of the electronic states", "method": {"name": "r²SCAN+rVV10, with Löwdin's projections of the states", "program": "our DFT code", "known_error": "In our tests on 61 crystals, our DFT code and VASP agreed within 0.05 eV on a centre and 1 point on a share nine times in ten, but another choice of orbitals often changes a share by 10 to 60% of itself, and typically moves a centre by 0.1 eV, or by 0.3 for an early metal's d and 0.7 for a metal's p."}, "notes": ["Our DFT code projects the states on free atoms' orbitals, made orthogonal by Löwdin's method, and our own script averages over energy, so counts and shares are approximate.", "A shell's centre is the mean energy of the middle 80% of its filled states, over all its element's atoms, and its marks are the means around their 10% and 90% points. Its count includes its share of the bonds, so a formally empty shell has one too.", "What a shell has below the lowest energy that is counted, as in the 2s bands of N, O and F, is left out, so its count can be short.", "Energies are from the valence-band top, and states are counted down to −12 eV. A shell may have gaps between its marks, so its centre is a mean and needn't be a level. Weight in a distant band can pull a mark far out, and the centre too.", "The shares of the highest filled and the lowest empty state are means over any states that are degenerate with them. Those within 0.3 eV can differ, since a flatter band nearby can outweigh that state.", "The rest of the states lies in shells that aren't named, such as most elements' outer s, or in no orbital, as between the atoms.", "The remaining notes are on the crystal's structure and ground state.", "In a crystal of molecules, the gap in r²SCAN+rVV10 was typically 35 to 45% narrower than by G₀W₀ in our tests."], "values": {"filled_shells": {"C 2p": {"electrons_per_atom": 2.7, "centre_eV": -4.83, "lower_mark_eV": -9.6, "upper_mark_eV": -0.9}, "H 1s": {"electrons_per_atom": 0.7, "centre_eV": -5.56, "lower_mark_eV": -9.7, "upper_mark_eV": -2.9}, "O 2p": {"electrons_per_atom": 4.5, "centre_eV": -3.74, "lower_mark_eV": -7.8, "upper_mark_eV": -0.7}, "Cl 3p": {"electrons_per_atom": 5.0, "centre_eV": -3.13, "lower_mark_eV": -6.5, "upper_mark_eV": -1.1}}, "shares_within_0.3_eV_of_the_valence_band_top_percent": {"C 2p": 66, "O 2p": 29, "Cl 3p": 2, "H 1s": 1, "the rest": 2}, "shares_within_0.3_eV_of_the_conduction_band_bottom_percent": {"C 2p": 79, "O 2p": 17, "the rest": 4}, "shares_of_the_highest_filled_state_percent": {"C 2p": 83, "O 2p": 15, "the rest": 1}, "shares_of_the_lowest_empty_state_percent": {"C 2p": 82, "O 2p": 13, "the rest": 4}}, "structure": {"cell": {"a": 8.178, "b": 8.544, "c": 10.671, "alpha": 68.53, "beta": 78.45, "gamma": 68.15}, "sites": [["C", "2i", 0.0251, 0.0719, 0.2507], ["C", "2i", 0.0737, 0.1997, 0.5385], ["C", "2i", 0.0952, 0.8088, 0.4494], ["C", "2i", 0.143, 0.944, 0.3449], ["C", "2i", 0.1416, 0.9401, 0.7358], ["C", "2i", 0.1791, 0.7219, 0.0686], ["C", "2i", 0.1923, 0.0732, 0.6328], ["C", "2i", 0.2113, 0.5604, 0.0573], ["C", "2i", 0.2366, 0.8578, 0.9613], ["C", "2i", 0.2957, 0.8253, 0.8225], ["C", "2i", 0.302, 0.5098, 0.9401], ["C", "2i", 0.3439, 0.3355, 0.9397], ["C", "2i", 0.352, 0.6349, 0.8258], ["C", "2i", 0.3757, 0.0476, 0.6462], ["C", "2i", 0.4322, 0.2872, 0.8274], ["C", "2i", 0.4401, 0.5866, 0.7134], ["C", "2i", 0.4796, 0.4129, 0.7143], ["H", "2i", 0.0635, 0.1755, 0.1691], ["H", "2i", 0.1174, 0.7529, 0.1603], ["H", "2i", 0.1721, 0.459, 0.1411], ["H", "2i", 0.188, 0.7117, 0.523], ["H", "2i", 0.2749, 0.9488, 0.3396], ["H", "2i", 0.3074, 0.2373, 0.028], ["H", "2i", 0.4631, 0.1518, 0.8293], ["H", "2i", 0.4788, 0.6833, 0.6252], ["H", "2i", 0.4531, 0.6241, 0.374], ["O", "2i", 0.2321, 0.9969, 0.971], ["O", "2i", 0.433, 0.9012, 0.7561], ["O", "2i", 0.4719, 0.1308, 0.5793], ["Cl", "2i", 0.1363, 0.3615, 0.4065]], "relaxed_in": "r²SCAN+rVV10", "starting_structure": "a measured one from the Crystallography Open Database"}, "ground_state": {"method": "r²SCAN+rVV10", "program": "our DFT code", "energy_above_hull_meV_per_atom": 265, "magnetic_order": "none"}, "run_times": {"this_property": ["Our DFT code, r²SCAN+rVV10 single point with density of states (60 atoms, 48 k-points, 384-point k-mesh for the density of states): 2.0 min on 16 vCPUs (AMD EPYC)."]}}